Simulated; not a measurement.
{"formula": "Ra2YWO6", "space_group": "R-3m", "property": "magnetic ordering temperature, exchange couplings and magnons", "method": {"name": "r²SCAN+U (U = 3 eV on W) fit to collinear orders' energies, with a classical Monte Carlo", "program": "The DFT code and UppASD 6.0.2", "known_error": "On oxides and fluorides with a U it was mostly too low, and came within a quarter of the measured ordering temperature for 7 of 9 in our first test but only 1 of 11 in a second, where it gave 0.1 to 2 times the measured one, and it was far too high for a ferromagnetic iodide."}, "notes": ["These values belong to the calculated collinear order, which may well not be the real one, and another order would have others.", "The couplings are from the energies of collinear orders, with the relaxed crystal held. 14 runs were made, in cells of up to 40 atoms. The k-meshes have 16 to 32 points.", "The Curie–Weiss temperature is much rougher than an ordering temperature, and can have the wrong sign where couplings compete.", "A coupling's neighbours are the number of such pairs that an atom of its first site has, on average.", "With the same couplings, quantum spins S would have mean-field and Curie–Weiss temperatures (S + 1)/S times as large as these classical ones.", "With a U the couplings and magnons may still be too strong. Classical spins order too low, which can hide that in the temperature.", "The values leave out spin–orbit coupling.", "The remaining notes are on the crystal's structure and ground state.", "Nearly all the compounds of Ra from which the hull is built are copies of like elements' compounds, so a missing competing phase is likelier than usual.", "The gap in r²SCAN+U may be too narrow, but a U on Mo or W can also open a gap in a crystal that is really a metal.", "The magnetic orders were compared without spin–orbit coupling, which is strong on W, and can change which is lowest.", "r²SCAN+U can choose the wrong magnetic order, or give one to a crystal that really has none.", "A U can give moments to a compound with one d electron that really has none, as it does the metal SrVO₃, and VO₂, whose ions really pair.", "With a U, an order of the d orbitals can distort a crystal far more than it really does."], "caution": "Some of these results are doubtful; see the notes after them.", "structure": {"cell": {"a": 6.048, "c": 14.553}, "sites": [["Ra", "6c", 0, 0, 0.2514], ["Y", "3a", 0, 0, 0], ["W", "3b", 0, 0, 0.5], ["O", "18h", 0.1574, 0.8426, 0.5768]], "relaxed_in": "r²SCAN+U (U = 3 eV on W)", "starting_structure": "a guess, made by putting other elements into another crystal's structure, with its cell estimated from like compounds, by learned potentials and a fit to DFT's volumes"}, "values": {"neel_temperature_K": null, "mean_field_temperature_K": null, "curie_weiss_temperature_K": 4.5, "model_keeps_the_order": null, "magnon_bandwidth_meV": null, "mean_spins_with_what_they_induce_μB": {"W": 1.0}, "chief_couplings": [{"pair": "W–W", "distance_Å": 5.98, "neighbours": 4, "spins": "parallel", "J_meV": 0.67}, {"pair": "W–W", "distance_Å": 5.98, "neighbours": 2, "spins": "opposed", "J_meV": 0.65}, {"pair": "W–W", "distance_Å": 8.5, "neighbours": 4, "spins": "opposed", "J_meV": -0.71}]}, "ground_state": {"method": "r²SCAN+U", "program": "dft", "energy_above_hull_meV_per_atom": 0, "magnetic_order": "antiferromagnetic"}, "notes_on_the_results": {"notes": ["They are fitted to E = −Σ J e·e over pairs of unit vectors, so a positive J favours parallel spins. There are 5 couplings, out to 8.5 Å, which take in those of longer bonds. Of the couplings, 2 are too small to tell from none, and taken as none. The fit has no separate term for one bond within that reach, at 8.50 Å, so its coupling is either missing or taken in by others. The fit misses the energies by 0.10 meV per spin, where those energies span 4.2 meV per spin. So large a misfit could hide weak couplings that matter, so the results are rough.", "All of one atom's couplings add up to: W +4.22 meV. In such a sum each counts as positive where it favours this order. In the model, parallel spins lie 1.5 meV per spin above this order, with the structure held.", "Cooled in UppASD, the model ends in a spiral or canted state, 0.11 meV per spin below this order. That gain is 5.1% of the cooled state's energy. In that state the W–W pairs at 5.98 Å that are opposed in this order have a mean cosine of +1.00, and the W–W pairs at 5.98 Å that are parallel in this order have a mean cosine of +0.24. The gain is under twice what the fit misses its own energies by, so it doesn't show which state is really lower.", "In a classical Monte Carlo (UppASD) the cooled state orders at 11 K, against 17 K in mean field. Since that state isn't the collinear order that was calculated, neither of its temperatures is given as a value.", "The remaining notes are on the crystal's structure and ground state.", "The crystal's relaxation began in space group Fm-3m with 10 atoms in the primitive cell, and didn't keep that symmetry.", "The lowest calculated mixture of competing phases rests on the fitted energy of W, with which that metal's compounds are usually off by 0.1 eV for each of its atoms, and seldom by over 0.3. Alloys and other metal-rich compounds of W are left out in r²SCAN+U, and one of them might lower the mixture."]}, "run_times": {"this_property": ["r²SCAN+U single point, 2 runs (20 atoms, 32 k-points, spin-polarised): 54 to 71 s each on 4 vCPUs (Intel Xeon).", "r²SCAN+U single point, 12 runs (40 atoms, 16 k-points, spin-polarised): 35 to 98 s each on 16 vCPUs (Intel Xeon), summing to 12 min.", "UppASD, classical Heisenberg Monte Carlo temperature scan with the model's ground state (2 spins and 10 couplings per cell, supercells of some thousands of spins): 29 s on 16 vCPUs (AMD EPYC).", "Together these used 3.5 vCPU-hours."]}}